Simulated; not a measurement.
{"formula": "Rh2B", "space_group": "Pnma", "property": "pair of antisites", "of": {"defect": "B and Rh on each other's sites", "ends_as": "another defect, in which an exchanged atom lies far from the site that it was given", "charge": 0}, "method": {"name": "r²SCAN supercell, relaxed in a fixed cell", "program": "dft", "known_error": "It wasn't checked against measurement; in our tests larger cells changed it by up to 0.52 eV, and may change it by more where the two atoms aren't neighbours or leave their sites."}, "notes": ["Two nearby atoms of unlike elements, from among B and Rh, were exchanged in a supercell of 72 atoms that repeats every 9.4 Å, and all atoms were relaxed in the fixed cell.", "An element's sites are numbered in the order in which the structure lists them."], "caution": "The crystal's structure or ground state is in some doubt; see the notes after the results.", "structure": {"cell": {"a": 5.284, "b": 3.812, "c": 6.836}, "sites": [["Rh", "4c", 0.0017, 0.25, 0.1476], ["Rh", "4c", 0.1204, 0.25, 0.5989], ["B", "4c", 0.227, 0.25, 0.8979]], "relaxed_in": "r²SCAN", "starting_structure": "a calculated one from the Materials Project"}, "values": {"energy_to_exchange_two_nearby_atoms_eV": 2.97}, "ground_state": {"method": "r²SCAN", "program": "dft", "energy_above_hull_meV_per_atom": 83, "magnetic_order": "none"}, "notes_on_the_results": {"notes": ["The cheapest pair that stays exchanged is B–Rh2 (2.48 Å), whose exchange takes 2.97 eV.", "The exchanged B ends 1.2 Å from the site that it was given, so the energy is that of what the swap turns into, and not of a plain pair of antisites. The distances that shorten by 0.4 Å or more, to under 3.6 Å, are 1 Rh–Rh from 3.43 to 2.51 Å, 3 B–Rh from 2.65 to 2.06 Å, 1 B–Rh from 2.94 to 2.04 Å, 1 Rh–Rh from 3.15 to 2.68 Å, 1 Rh–Rh from 3.35 to 2.71 Å, 1 B–Rh from 2.94 to 2.17 Å and 23 more, which may include new bonds. In all, 4 Rh and 1 B move by 0.9 to 1.8 Å.", "One B lies 6.4 Å away, about as far as the supercell reaches, yet its bond to one Rh, which is 5.5 Å from the defect, goes from 2.48 to 2.35 Å. So the distortion may be that of the defect and its copies together, and a lone one's may differ. A learned potential (PET-OMat) finds that B–Rh2 (2.48 Å) goes back, so DFT started that pair from the undistorted crystal. DFT also relaxed that pair again after a random shake of the nearby atoms, which breaks any symmetry, and from one further structure that the potential suggested. The potential's structure led to the form that counts. Other minima may still be lower. Also relaxed: B–Rh2 (2.48 Å) from the undistorted crystal, 0.28 eV higher; B–Rh1 (2.94 Å), 1.02 eV higher. That comparison is only on the relaxation's coarser k-points. B–Rh2 (2.12 Å), B–Rh2 (2.08 Å), B–Rh1 (2.08 Å) and B–Rh1 (2.28 Å) don't count, since on relaxing one of the two atoms goes back to its own site. But the exchange of B–Rh2 (2.12 Å) then leaves another defect, with an atom of B 2.0 Å from the nearest B site. That takes only about 1.7 eV, on the relaxation's k-points and with no further check, so the crystal may disorder more easily than its swap suggests.", "The remaining notes are on the crystal's structure and ground state.", "The crystal lies 83 meV per atom above another structure of this formula, one from our own calculations in space group P2_1/m."]}, "run_times": {"this_property": ["The learned potential PET-OMat, relaxations of a supercell with an antisite pair, 2 runs (72 atoms): 35 s (4 defect positions) and 73 s (2 defect positions) on 16 vCPUs (AMD EPYC).", "r²SCAN relaxation in a fixed cell, 7 runs (72 atoms, 24 k-points): from 1.9 min (12 steps) to 14 min (14 steps) on 16 vCPUs, summing to 39 min.", "r²SCAN single point, 15 runs: from 65 s (12 atoms, 1,080 k-points) to 8.5 min (72 atoms, 24 k-points, spin-polarised) on 16 vCPUs, summing to 49 min.", "r²SCAN single point (12 atoms, 144 k-points): 10 s on 4 vCPUs (Intel Xeon).", "r²SCAN relaxation in a fixed cell, 3 runs (72 atoms, 24 k-points): from 1.8 min (7 steps) to 5.7 min (8 steps) on 16 vCPUs (Intel Xeon), summing to 11 min.", "r²SCAN single point, 5 runs (72 atoms): from 2.5 min (24 k-points, spin-polarised) to 8.9 min (180 k-points) on 16 vCPUs (Intel Xeon), summing to 25 min.", "The learned potential PET-OMat, relaxations of a supercell with an antisite pair, after pushes and from DFT's structure (72 atoms): 78 s on 4 vCPUs (AMD EPYC).", "Together these used 34 vCPU-hours.", "Its runs, timed or not, include those on the perfect crystal."]}}